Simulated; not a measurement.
{"formula": "Ba3Cu3Sc4O12", "space_group": "I4/mcm", "property": "Raman spectrum", "method": {"name": "harmonic modes at Γ, from force constants by displacements in r²SCAN, and Raman tensors by perturbation theory in PBEsol, with Placzek's formula for a powder's areas at 532 nm and 300 K, off resonance", "program": "The DFT code, with our own scripts for the modes, their symmetries and their areas", "known_error": "In our tests on 11 magnets with a gap, ten of them with a U, half of 62 measured Raman lines were met within 1.2%, and nine in ten within 3.8%."}, "notes": ["Strongest means of largest area. Widths aren't calculated, and a narrow line may stand taller.", "At third order the DFT code takes a magnet only in a GGA without a U, whose gap is usually far too narrow, and the response may then be several times too large. So the lines' areas, the permittivity and any longitudinal frequency are unsettled, and nothing that rests on them counts as a value.", "Only a few kinds of bond are examined in naming a mode's motion, so it may also stretch others.", "Scattering by magnons is left out.", "The remaining notes are on the crystal's structure and ground state.", "r²SCAN can choose the wrong magnetic order, or give one to a crystal that really has none."], "caution": "Some of these results are doubtful; see the notes after them.", "values": {"lines_allowed_by_symmetry": 40, "strongest_line_cm-1": null, "strongest_line_percent_of_area": null, "strongest_line_efficiency_1e-9_per_cm_per_sr": null, "total_efficiency_1e-9_per_cm_per_sr": null, "lines": [{"frequency_cm-1": 85, "symmetry": "Eg", "area_percent_of_strongest": null, "kinetic_energy_and_motion": "Ba 90%"}, {"frequency_cm-1": 85, "symmetry": "B2g", "area_percent_of_strongest": null, "kinetic_energy_and_motion": "Ba 78%, Cu 17%"}, {"frequency_cm-1": 90, "symmetry": "A1g", "area_percent_of_strongest": null, "kinetic_energy_and_motion": "Ba 79%, Cu 19%"}, {"frequency_cm-1": 91, "symmetry": "B1g", "area_percent_of_strongest": null, "kinetic_energy_and_motion": "Ba 88%"}, {"frequency_cm-1": 117, "symmetry": "B1g", "area_percent_of_strongest": null, "kinetic_energy_and_motion": "Cu 44%, O 33%, Sc 23%"}, {"frequency_cm-1": 121, "symmetry": "Eg", "area_percent_of_strongest": null, "kinetic_energy_and_motion": "O 38%, Cu 31%, Sc 28%"}, {"frequency_cm-1": 132, "symmetry": "Eg", "area_percent_of_strongest": null, "kinetic_energy_and_motion": "Cu 47%, O 41%"}, {"frequency_cm-1": 139, "symmetry": "B2g", "area_percent_of_strongest": null, "kinetic_energy_and_motion": "Cu 78%"}, {"frequency_cm-1": 148, "symmetry": "B2g", "area_percent_of_strongest": null, "kinetic_energy_and_motion": "O 84%"}, {"frequency_cm-1": 163, "symmetry": "B1g", "area_percent_of_strongest": null, "kinetic_energy_and_motion": "O 82%"}, {"frequency_cm-1": 172, "symmetry": "A1g", "area_percent_of_strongest": null, "kinetic_energy_and_motion": "Cu 72%, Ba 21%"}, {"frequency_cm-1": 179, "symmetry": "B2g", "area_percent_of_strongest": null, "kinetic_energy_and_motion": "Cu 87%"}, {"frequency_cm-1": 206, "symmetry": "Eg", "area_percent_of_strongest": null, "kinetic_energy_and_motion": "O 41%, Sc 32%, Cu 27%"}, {"frequency_cm-1": 223, "symmetry": "Eg", "area_percent_of_strongest": null, "kinetic_energy_and_motion": "O 51%, Cu 30%, Sc 19%"}, {"frequency_cm-1": 243, "symmetry": "B1g", "area_percent_of_strongest": null, "kinetic_energy_and_motion": "Sc 54%, Cu 31%"}, {"frequency_cm-1": 246, "symmetry": "B2g", "area_percent_of_strongest": null, "kinetic_energy_and_motion": "O 85%"}, {"frequency_cm-1": 260, "symmetry": "A1g", "area_percent_of_strongest": null, "kinetic_energy_and_motion": "O 76%, Sc 16%"}, {"frequency_cm-1": 262, "symmetry": "Eg", "area_percent_of_strongest": null, "kinetic_energy_and_motion": "O 58%, Sc 42%"}, {"frequency_cm-1": 274, "symmetry": "Eg", "area_percent_of_strongest": null, "kinetic_energy_and_motion": "Sc 55%, O 42%"}, {"frequency_cm-1": 289, "symmetry": "A1g", "area_percent_of_strongest": null, "kinetic_energy_and_motion": "O 64%, Sc 36%"}, {"frequency_cm-1": 292, "symmetry": "B1g", "area_percent_of_strongest": null, "kinetic_energy_and_motion": "O 85%"}, {"frequency_cm-1": 304, "symmetry": "B2g", "area_percent_of_strongest": null, "kinetic_energy_and_motion": "Sc 54%, O 44%"}, {"frequency_cm-1": 310, "symmetry": "B2g", "area_percent_of_strongest": null, "kinetic_energy_and_motion": "O 76%, Sc 23%"}, {"frequency_cm-1": 312, "symmetry": "A1g", "area_percent_of_strongest": null, "kinetic_energy_and_motion": "O 100%; stretches Cu–O"}, {"frequency_cm-1": 325, "symmetry": "Eg", "area_percent_of_strongest": null, "kinetic_energy_and_motion": "Sc 87%"}, {"frequency_cm-1": 359, "symmetry": "B2g", "area_percent_of_strongest": null, "kinetic_energy_and_motion": "Sc 66%, O 31%"}, {"frequency_cm-1": 400, "symmetry": "B1g", "area_percent_of_strongest": null, "kinetic_energy_and_motion": "O 80%, Cu 17%; stretches Cu–O"}, {"frequency_cm-1": 432, "symmetry": "Eg", "area_percent_of_strongest": null, "kinetic_energy_and_motion": "O 77%, Cu 20%; stretches Cu–O and Sc–O"}, {"frequency_cm-1": 435, "symmetry": "A1g", "area_percent_of_strongest": null, "kinetic_energy_and_motion": "O 64%, Sc 36%"}, {"frequency_cm-1": 438, "symmetry": "Eg", "area_percent_of_strongest": null, "kinetic_energy_and_motion": "O 85%; stretches Sc–O"}, {"frequency_cm-1": 475, "symmetry": "Eg", "area_percent_of_strongest": null, "kinetic_energy_and_motion": "O 79%, Cu 20%; stretches Cu–O"}, {"frequency_cm-1": 484, "symmetry": "B2g", "area_percent_of_strongest": null, "kinetic_energy_and_motion": "O 66%, Sc 33%"}, {"frequency_cm-1": 487, "symmetry": "A1g", "area_percent_of_strongest": null, "kinetic_energy_and_motion": "O 100%; stretches Cu–O"}, {"frequency_cm-1": 505, "symmetry": "B1g", "area_percent_of_strongest": null, "kinetic_energy_and_motion": "O 95%; stretches Sc–O"}, {"frequency_cm-1": 506, "symmetry": "Eg", "area_percent_of_strongest": null, "kinetic_energy_and_motion": "O 93%; stretches Sc–O"}, {"frequency_cm-1": 515, "symmetry": "Eg", "area_percent_of_strongest": null, "kinetic_energy_and_motion": "O 94%; stretches Sc–O"}, {"frequency_cm-1": 520, "symmetry": "B2g", "area_percent_of_strongest": null, "kinetic_energy_and_motion": "O 92%; stretches Cu–O"}, {"frequency_cm-1": 525, "symmetry": "A1g", "area_percent_of_strongest": null, "kinetic_energy_and_motion": "O 89%; stretches Cu–O"}, {"frequency_cm-1": 665, "symmetry": "Eg", "area_percent_of_strongest": null, "kinetic_energy_and_motion": "O 95%; stretches Sc–O"}, {"frequency_cm-1": 671, "symmetry": "B1g", "area_percent_of_strongest": null, "kinetic_energy_and_motion": "O 98%; stretches Sc–O"}], "optical_modes_by_where_symmetry_allows_them": {"Raman": "8A1g + 8B1g + 10B2g + 14Eg", "infrared": "10A2u + 19Eu", "neither Raman nor infrared": "5A1u + 9A2g + 8B1u + 5B2u"}, "mean_electronic_permittivity_in_PBEsol": null}, "structure": {"cell": {"a": 11.912, "c": 8.38}, "sites": [["Ba", "4c", 0, 0, 0], ["Ba", "8h", 0.223, 0.723, 0], ["Cu", "4b", 0, 0.5, 0.25], ["Cu", "8h", 0.3957, 0.8957, 0], ["Sc", "16j", 0.2416, 0, 0.25], ["O", "16i", 0.1277, 0.1277, 0.25], ["O", "16k", 0.0018, 0.264, 0], ["O", "16l", 0.1155, 0.6155, 0.2695]], "relaxed_in": "r²SCAN", "starting_structure": "a calculated one from the Materials Project"}, "ground_state": {"method": "r²SCAN", "program": "dft", "energy_above_hull_meV_per_atom": 0, "magnetic_order": "ferromagnetic", "kind_of_order_is_decided_in_this_method": false}, "notes_on_the_results": {"notes": ["By the unsettled areas, the line of largest area, at 525 cm⁻¹ and of symmetry A1g, has an efficiency of 1274 × 10⁻⁹ per cm and steradian, and 39% of the area of all the lines. Together, they have 3303 × 10⁻⁹ per cm and steradian.", "In the vibration at 525 cm⁻¹, with the largest move of an atom taken as 0.1 Å, the first-order changes of length include +0.06 to +0.08 Å for Cu–O (1.94 to 1.99 Å long, and changing most at 1.95), −0.03 to +0.02 Å for Sc–O (2.04 to 2.19 Å long, and changing most at 2.19) and −0.09 to 0.00 Å for Ba–O (2.68 to 3.14 Å long, and changing most at 2.89).", "For the three strongest lines by the unsettled areas, the sites with at least 15% of the kinetic energy are: O3 (58%) and O2 (31%) in the A1g line at 525 cm⁻¹; O3 (54%) and O2 (38%) in the B2g line at 520 cm⁻¹; Ba2 (79%) and Cu2 (19%) in the A1g line at 90 cm⁻¹. An element's sites are numbered in the structure's order.", "With a least direct gap of only 1.49 eV in PBEsol, the Raman strengths are rough, and in our test a gap of 1.2 eV gave ZnO the wrong strongest line. They grow fast as a gap narrows, so any error in the gap shows in them, and a laser of 2.33 eV that is near the real gap, or above it, gives other strengths, by resonance.", "A separate calculation of its harmonic spectrum, by frozen waves, found no imaginary mode at its own wavevectors.", "The remaining notes are on the crystal's structure and ground state.", "The magnetic order is undecided, since the lowest states are too close to rank with confidence.", "The gap depends on the order: in r²SCAN and on the same k-points, another state, with opposed spins and no net moment, has a gap that is 0.18 eV wider.", "Without a U, the gap in r²SCAN of a compound with moments on an open d shell can be several times too narrow."]}, "run_times": {"this_property": ["r²SCAN finite-difference Γ-point phonons with their ground state (44 atoms, 32 k-points, spin-polarised): 36 min on 16 vCPUs (AMD EPYC).", "PBEsol single point, 2 runs (44 atoms, 3×3×3 k-mesh, spin-polarised): 30 to 58 s each on 4 vCPUs (Intel Xeon).", "PBEsol single point (44 atoms, 96 k-points, spin-polarised): 26 s on 16 vCPUs (AMD EPYC).", "PBEsol DFPT Raman tensors and χ⁽²⁾ with their ground state (44 atoms, 3×3×3 k-mesh, 4×4×4 k-mesh for the field's response in a reduced basis, spin-polarised): 25 min on 32 vCPUs (AMD EPYC).", "PBEsol single point with band energies, 2 runs (44 atoms, 96 k-points, spin-polarised): 63 s (bands at 36 k-points) and 91 s (bands at 6 k-points) on 16 vCPUs.", "Together these used 24 vCPU-hours."]}}